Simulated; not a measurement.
{"formula": "K2Mn3F8", "space_group": "C2/m", "property": "effective masses", "method": {"name": "r²SCAN+U without spin–orbit coupling or phonons, as the bare bands' conductivity masses, averaged over each edge's carriers at 300 K", "program": "The DFT code and BoltzTraP2 26.3.1"}, "notes": ["A carrier's mass is the harmonic mean over directions.", "The distance to the next band is the least at one k-point, among the states within 0.1 eV of the edge.", "A density-of-states mass is that of one band with both spins which would hold as many carriers.", "The moments are held in their order, which a real crystal may have lost at 300 K. Another order, even of nearly the same energy, can halve or double a heavy mass.", "Values are capped at 50 mₑ. A heavier mass is only rough, and the interpolation's noise can make it far too light.", "These masses can depend strongly on the U, and with the same U two codes differed by a quarter in one of our tests. Real carriers in such a crystal may hop as small polarons, which are left out.", "Coordinates of k are in the reciprocal axes of the conventional cell.", "The remaining notes are on the crystal's structure and ground state.", "In our tests on five chlorides and bromides, the gap in r²SCAN with a U was up to 1.5 eV too narrow. We have tested no fluoride, whose gap may be several eV too narrow.", "r²SCAN+U can choose the wrong magnetic order, or give one to a crystal that really has none."], "caution": "Some of these results are doubtful; see the notes after them.", "values": {"electron_mass_mₑ": 0.58, "electron_masses_by_direction_mₑ": {"at 4° from the normal to the bc plane": 0.63, "across that direction": 0.56}, "electron_density_of_states_mass_mₑ": 0.36, "effective_density_of_conduction_states_at_300_K_per_cm3": 5.5e+18, "conduction_bottom_at": "Γ", "distance_to_the_next_conduction_band_of_its_spin_eV": 3.8, "distance_to_the_conduction_bottom_of_the_other_spin_eV": 0.59, "hole_mass_mₑ": 7.9, "hole_masses_by_direction_mₑ": {"along c": 3.3, "along b": 12, "normal to the bc plane": "over 50"}, "hole_density_of_states_mass_mₑ": 6.4, "effective_density_of_valence_states_at_300_K_per_cm3": 4e+20, "valence_top_at": "zone-boundary point k = (0, 0, 0.5)", "distance_to_the_next_valence_band_of_its_spin_eV": 0.21, "distance_to_the_valence_top_of_the_other_spin_eV": "over 3"}, "structure": {"cell": {"a": 12.371, "b": 6.632, "c": 5.585, "beta": 110.02}, "sites": [["K", "4i", 0.2777, 0, 0.8362], ["Mn", "2a", 0, 0, 0], ["Mn", "4h", 0, 0.2597, 0.5], ["F", "4i", 0.0921, 0, 0.4069], ["F", "4i", 0.3966, 0, 0.5348], ["F", "8j", 0.0976, 0.2159, 0.8861]], "relaxed_in": "r²SCAN+U (U = 1.7 eV on Mn)", "starting_structure": "a calculated one from the Alexandria database"}, "ground_state": {"method": "r²SCAN+U", "program": "dft", "energy_above_hull_meV_per_atom": 49, "magnetic_order": "ferromagnetic", "kind_of_order_is_decided_in_this_method": false}, "notes_on_the_results": {"notes": ["Holes, whose edge lies at the zone-boundary point k = (0, 0, 0.5): 3.34 mₑ along c, 12.5 along b and 880 normal to the bc plane, with a harmonic mean of 7.88. Their density-of-states mass, that of one band with both spins which would hold as many carriers as all their valleys do, is 6.36 mₑ. At the edge's own wavevector, the next band of its spin lies 0.34 eV lower. Among the states within 0.1 eV of the edge, that vertical distance falls to about 0.21 eV. The other spin's edge lies about 3.31 eV lower.", "The remaining notes are on the crystal's structure and ground state.", "The magnetic order is undecided, since the lowest states are too close to rank with confidence.", "The gap depends on the order: in r²SCAN+U and on the same k-points, another state, with opposed spins and no net moment, has a gap that is 0.23 eV wider."], "on_the_method": {"known_error": "We have no test on magnets or on bands as narrow as its holes', whose masses depend strongly on the functional and the U, and whose real carriers often hop as small polarons."}}, "run_times": {"this_property": ["r²SCAN+U single point with band energies, 5 runs (13 atoms, 192 k-points, spin-polarised): from 18 s (bands at 78 k-points) to 39 s (bands at 320 k-points) on 16 vCPUs (AMD EPYC), summing to 2.4 min.", "BoltzTraP2, band interpolation and Boltzmann transport (13 atoms, 5 bands, 490 irreducible k-points): 6 s on 4 vCPUs (Intel Xeon).", "Together these used 38 vCPU-minutes."]}}